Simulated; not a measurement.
{"formula": "Mg6SeS5", "space_group": "C2/m", "property": "point defect", "of": {"defect": "F on S's site", "site": ["S", "4h", 0, 0.1667, 0.5]}, "method": {"name": "HSE06 supercell at one k-point, with the atoms held where r²SCAN left them after a search in PBEsol, and corrected for its size", "program": "VASP 6.6.1, with our DFT code for the band gap and the permittivities, and pydefect 0.10.1 for the correction", "known_error": "Twenty donors' levels were 0.13 eV from measured ones on average, but the eight deeper than 0.1 eV were 0.3 off and the worst 1.2."}, "notes": ["Charges from +1 to −1 were calculated, in a supercell of 48 atoms whose images lie 9.8 Å apart. There, at one mean-value k-point, away from Γ, VASP relaxed twelve defect structures with PBEsol, and then, with r²SCAN, the best at each charge that the defect held. A relaxation stops, often at its first step in the second functional, once it is predicted to gain under 4 meV more in the first or 8 meV in the second, and that gain is counted. One that runs out of steps may have up to 50 meV left. The size correction (after Kumagai and Oba) uses a static permittivity of 15.3. Of three sites it is on the one that is lowest at a charge of +1, by 0.07 and 0.25 eV in PBEsol. Its other charges were started only there, and on another site its levels may differ.", "Only the nearest neighbours are listed, so longer bonds may be left out.", "The remaining notes are on the crystal's structure and ground state.", "The gap in r²SCAN is typically 20 to 30% too narrow, by our tests."], "caution": "Some of these results are doubtful; see the notes after them.", "structure": {"cell": {"a": 6.43, "b": 11.138, "c": 6.428, "beta": 109.47}, "sites": [["Mg", "4i", 0.2568, 0, 0.7463], ["Mg", "8j", 0.245, 0.3293, 0.7475], ["Se", "2a", 0, 0, 0], ["S", "2d", 0, 0.5, 0.5], ["S", "4g", 0, 0.3336, 0], ["S", "4h", 0, 0.1667, 0.5]], "relaxed_in": "r²SCAN", "starting_structure": "a calculated one from the Alexandria database"}, "values": {"host_band_gap_eV": 3.54, "stable_charges": null, "transition_levels": [{"charges": "+1/-1", "above_valence_band_eV": null, "below_conduction_band_eV": null}]}, "ground_state": {"method": "r²SCAN", "program": "our DFT code", "energy_above_hull_meV_per_atom": 9, "magnetic_order": "none"}, "notes_on_the_results": {"notes": ["VASP then ran HSE06 on two of the defect's structures and on the perfect cell, with the atoms held. Those are the states that were stable in r²SCAN or might become so, and the hybrid hasn't tested any other charge. The valence-band top is the perfect cell's highest level, moved by r²SCAN's step from its k-point to the true top, and the gap of 3.5 eV is HSE06's by our DFT code.", "As the Fermi level rises through the gap, the defect's charge seems to go from +1 to −1. (+1/−1) isn't settled: at a charge of 0, the search for a trapped electron found only one that has at most a quarter of its orbital on any one atom, and whose depth this method can't give. Whatever that state's energy, the charges +1 and −1 cross 3.38 eV above the valence-band top and 0.15 eV below the conduction-band bottom, so the donor level is at least that deep. The charge of −1 may not be stable at all, since the state at a charge of 0 may lie lower.", "Counting from the valence-band top, the study from r²SCAN's energies, in the same gap, has (+1/−1) unsettled at 3.51 eV.", "At a charge of +1, it has 3 Mg at 2.08 to 2.52 Å, where S had 6 Mg at 2.57 to 2.64 Å (of which 3 Mg are now 3.11 to 3.35 Å away), and lies 0.7 Å off the site. At a charge of −1, it has 3 Mg at 2.05 Å, where S had 6 Mg at 2.57 to 2.64 Å (of which 3 Mg are now 3.22 to 3.33 Å away), and lies 1.2 Å off the site.", "HSE06 often makes so wide a gap too narrow, by a few tenths of an eV or, in the widest, by over 2 eV, so levels may lie further from one edge or both than is given, and one just inside the true gap may be missed."]}, "run_times": {"this_property": ["Our DFT code, r²SCAN single point (12 atoms, 36 k-points): 8 s on 4 vCPUs (AMD EPYC).", "Our DFT code, HSE06 single point with band energies (12 atoms, 3×3×3 k-mesh, bands at 3 k-points): 40 s on 16 vCPUs (AMD EPYC).", "Our DFT code, r²SCAN single point with band energies (12 atoms, 100 k-points, bands at 4 k-points): 9 s on 4 vCPUs (AMD EPYC).", "Our DFT code, r²SCAN DFPT Γ-point phonons, permittivity and Born charges with their ground state (12 atoms, 36 k-points, further k-points of its own for the field's response): 37 s on 16 vCPUs (AMD EPYC).", "pydefect, finite-size charge corrections, 17 runs: 1 to 2 s each on 4 vCPUs, summing to 31 s.", "Its runs, timed or not, include those on the perfect crystal, and the semilocal search for the defect's structures."]}}